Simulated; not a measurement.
{"formula": "LaBi5O9", "space_group": "Cm", "property": "spin–orbit splittings at the band edges", "method": {"name": "r²SCAN with spin–orbit coupling", "program": "dft", "known_error": "In our tests on 11 semiconductors with no atom heavier than tellurium, r²SCAN's split-off energies were typically 5% under the measured ones (in Carrier and Wei, arXiv:cond-mat/0403409), while its gaps are usually too narrow, and its spin splittings have had only one test against measurement (Sakano et al., arXiv:1205.3005)."}, "notes": ["The bands, and so the gap, were made self-consistent with spin–orbit coupling, with no atom moved.", "Coordinates of k are in the reciprocal axes of the conventional cell.", "The remaining notes are on the crystal's structure and ground state.", "The gap in r²SCAN is typically 20 to 30% too narrow, by our tests."], "caution": "The crystal's structure or ground state is in some doubt; see the notes after the results.", "structure": {"cell": {"a": 18.819, "b": 3.968, "c": 6.908, "beta": 97.45}, "sites": [["La", "2a", 0, 0, 0], ["Bi", "2a", 0.1577, 0, 0.3979], ["Bi", "2a", 0.3307, 0, 0.0764], ["Bi", "2a", 0.4778, 0, 0.4919], ["Bi", "2a", 0.6626, 0, 0.8857], ["Bi", "2a", 0.8267, 0, 0.6267], ["O", "2a", 0.0484, 0, 0.3526], ["O", "2a", 0.1464, 0, 0.055], ["O", "2a", 0.2764, 0, 0.7711], ["O", "2a", 0.3619, 0, 0.4539], ["O", "2a", 0.4463, 0, 0.1402], ["O", "2a", 0.5516, 0, 0.8506], ["O", "2a", 0.6541, 0, 0.557], ["O", "2a", 0.8605, 0, 0.9573], ["O", "2a", 0.9445, 0, 0.6534]], "relaxed_in": "r²SCAN", "starting_structure": "a calculated one from the Materials Project"}, "values": {"r²SCAN_gap_without_the_coupling_eV": 1.67, "r²SCAN_gap_with_the_coupling_eV": 1.61, "valence_top_at": "near k = (0.42, 0.5, −0.33)", "conduction_bottom_at": "near k = (0.96, 0.49, −0.49)", "valence_spin_splitting_meV": 4, "valence_spin_splitting_coefficient_α_eV_Å": 0.06, "conduction_spin_splitting_meV": 48, "conduction_spin_splitting_coefficient_α_eV_Å": 0.23}, "ground_state": {"method": "r²SCAN", "program": "dft", "energy_above_hull_meV_per_atom": 77, "magnetic_order": "none"}, "notes_on_the_results": {"notes": ["Without the coupling, neither edge is a threefold level that lies clear of the other bands, so no split-off energy is given.", "Spins at the valence edge: the band's two branches lie 4.2 meV apart. The edge lies 0.152 Å⁻¹ from the zone-boundary point k = (0.5, 0.5, −0.5), where time reversal makes them meet, and 1.9 meV higher than the band there. Near that point they part by 2αk, with a linear coefficient α of 0.06 eV Å roughly along [0 3 −1] and next to nothing across it. The spins keep mostly to one axis, roughly along [2 −2 −3]. Their component along it makes up 95% of their squared length, with each direction of k weighted by its splitting squared. By the same measure, Rashba's pattern makes up 58%. The points that are equivalent to it, or nearly, have other axes, and over them all the share is 91%.", "Spins at the conduction edge: the band's two branches lie 48 meV apart. The edge lies 0.157 Å⁻¹ from the zone-boundary point k = (0.5, 0.5, −0.5), where time reversal makes them meet, and 26 meV lower than the band there. Near that point they part by 2αk, with a linear coefficient α of 0.23 eV Å roughly along [1 −2 0], 0.16 roughly along [1 3 2], and next to nothing at right angles to both. The spins mix Rashba's pattern with a radial one. Their component along any one axis makes up at most 66% of their squared length, with each direction of k weighted by its splitting squared. By the same measure, Rashba's pattern makes up 58%.", "The remaining notes are on the crystal's structure and ground state.", "The crystal's relaxation moved far from the starting structure."]}, "run_times": {"this_property": ["r²SCAN+SOC single point with band energies (15 atoms, 36 k-points, with a search for the band edges over many further k-points): 65 s on 16 vCPUs (AMD EPYC)."]}}